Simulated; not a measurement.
{"formula": "RbTlS3", "space_group": "P2_1", "property": "spin–orbit splittings at the band edges", "method": {"name": "r²SCAN with spin–orbit coupling", "program": "dft", "known_error": "In our tests on 11 semiconductors with no atom heavier than tellurium, r²SCAN's split-off energies were typically 5% under the measured ones (in Carrier and Wei, arXiv:cond-mat/0403409), while its gaps are usually too narrow, and its spin splittings have had only one test against measurement (Sakano et al., arXiv:1205.3005)."}, "notes": ["The bands, and so the gap, were made self-consistent with spin–orbit coupling, with no atom moved.", "Coordinates of k are in the reciprocal axes of the conventional cell.", "The remaining notes are on the crystal's structure and ground state.", "The gap in r²SCAN+rVV10 is typically 20 to 30% too narrow, by our tests."], "structure": {"cell": {"a": 5.172, "b": 7.063, "c": 8.259, "beta": 97.05}, "sites": [["Rb", "2a", 0.2355, 0, 0.3876], ["Tl", "2a", 0.4836, 0.0642, 0.8915], ["S", "2a", 0.0999, 0.8517, 0.7641], ["S", "2a", 0.2022, 0.521, 0.3353], ["S", "2a", 0.315, 0.3982, 0.8562]], "relaxed_in": "r²SCAN+rVV10", "starting_structure": "a calculated one from the Alexandria database"}, "values": {"r²SCAN_gap_without_the_coupling_eV": 1.24, "r²SCAN_gap_with_the_coupling_eV": 1.24, "valence_top_at": "near k = (0.5, 0.21, 0)", "conduction_bottom_at": "near k = (0.21, 0, 0.02)", "valence_spin_splitting_meV": 33, "valence_spin_splitting_coefficient_α_eV_Å": 0.1, "conduction_spin_splitting_meV": 4}, "ground_state": {"method": "r²SCAN+rVV10", "program": "dft", "energy_above_hull_meV_per_atom": 63, "magnetic_order": "none"}, "notes_on_the_results": {"notes": ["Without the coupling, neither edge is a threefold level that lies clear of the other bands, so no split-off energy is given.", "Spins at the valence edge: the band's two branches lie 33 meV apart. The edge lies 0.185 Å⁻¹ from the zone-boundary point k = (0.5, 0, 0), where time reversal makes them meet, and under 1 meV higher than the band there. Near that point they part by 2αk, with a linear coefficient α of 0.10 eV Å along [1 0 0], 0.07 along [0 1 0], and under 0.05 at right angles to both. The spins point towards the point or away from it, in a radial pattern, one way where k lies roughly along [2 0 1] and the other way where it lies across that. Their component along any one axis makes up at most 89% of their squared length, with each direction of k weighted by its splitting squared. But the spin–orbit field that splits the branches keeps less to one axis than the spins do, since they follow it more fully along some axes than along others. The field's share, which is the largest α² over the sum of α² along α's three principal axes, is 64%, and counts as the overall share. Rashba's pattern makes up 9% of the spins' squared length, with the same weights.", "Spins at the conduction edge: the band's two branches lie 3.6 meV apart. The edge is a valley away from the k-points at which time reversal makes them meet, so it has no linear coefficient."]}, "run_times": {"this_property": ["r²SCAN single point, 2 runs (10 atoms): 18 s (36 k-points) and 25 s (126 k-points) on 4 vCPUs (Intel Xeon).", "r²SCAN single point with band energies (10 atoms, 36 k-points, bands at 95 k-points): 14 s on 16 vCPUs (Intel Xeon).", "r²SCAN single point with band energies, 2 runs (10 atoms, 36 k-points): 16 s (bands at 20 k-points) and 20 s (bands at 34 k-points) on 4 vCPUs (Intel Xeon).", "r²SCAN+SOC single point with band energies (10 atoms, 36 k-points, with a search for the band edges over many further k-points): 70 s on 16 vCPUs (Intel Xeon).", "Together these used 28 vCPU-minutes."]}}